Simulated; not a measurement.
{"formula": "Ca3MgPa2N6", "space_group": "C2/m", "property": "orbital make-up of the electronic states", "method": {"name": "r²SCAN, with Löwdin's projections of the states", "program": "our DFT code", "known_error": "In our tests on 61 crystals, our DFT code and VASP agreed within 0.05 eV on a centre and 1 point on a share nine times in ten, but another choice of orbitals often changes a share by 10 to 60% of itself, and typically moves a centre by 0.1 eV, or by 0.3 for an early metal's d and 0.7 for a metal's p."}, "notes": ["Our DFT code projects the states on free atoms' orbitals, made orthogonal by Löwdin's method, and our own script averages over energy, so counts and shares are approximate.", "A shell's centre is the mean energy of the middle 80% of its filled states, over all its element's atoms, and its marks are the means around their 10% and 90% points. Its count includes its share of the bonds, so a formally empty shell has one too.", "What a shell has below the lowest energy that is counted, as in the 2s bands of N, O and F, is left out, so its count can be short.", "Energies are from the valence-band top, and states are counted down to −12 eV. A shell may have gaps between its marks, so its centre is a mean and needn't be a level. Weight in a distant band can pull a mark far out, and the centre too.", "In reality the 5f states of Pa are much changed by spin–orbit coupling and by correlation, which are left out, so their figures are only a rough guide.", "The shares of the highest filled and the lowest empty state are means over any states that are degenerate with them. Those within 0.3 eV can differ, since a flatter band nearby can outweigh that state.", "The rest of the states lies in shells that aren't named, such as most elements' outer s, or in no orbital, as between the atoms. Most metals' empty p shells aren't projected on, so their neighbours' counts and shares take in part of that weight.", "The empty d shell of Ca is projected on for the shares, and not for the counts.", "The d shells of Ca and Pa are wide enough to take in part of the neighbours' states, so their weight in the filled states can be too high.", "The remaining notes are on the crystal's structure and ground state.", "Few compounds of Pa have been made, so a missing competing phase is likelier than usual.", "The gap in r²SCAN is typically 20 to 30% too narrow, by our tests.", "With spin–orbit coupling a gap in r²SCAN is usually too narrow, so it needn't be nearer the real one than the gap without."], "values": {"filled_shells": {"Pa 6d": {"electrons_per_atom": 2.1, "centre_eV": -2.76, "lower_mark_eV": -5.2, "upper_mark_eV": -1.3}, "Pa 5f": {"electrons_per_atom": 1.6, "centre_eV": -1.49, "lower_mark_eV": -4.1, "upper_mark_eV": -0.5}, "N 2p": {"electrons_per_atom": 4.3, "centre_eV": -1.8, "lower_mark_eV": -3.3, "upper_mark_eV": -0.6}}, "shares_within_0.3_eV_of_the_valence_band_top_percent": {"N 2p": 75, "Pa 5f": 7, "Ca 3d": 7, "Pa 6d": 1, "the rest": 9}, "shares_within_0.3_eV_of_the_conduction_band_bottom_percent": {"Ca 3d": 37, "Pa 5f": 29, "Pa 6d": 25, "N 2p": 4, "the rest": 4}, "shares_of_the_highest_filled_state_percent": {"N 2p": 80, "Ca 3d": 3, "Pa 5f": 3, "Pa 6d": 2, "the rest": 12}, "shares_of_the_lowest_empty_state_percent": {"Ca 3d": 47, "Pa 6d": 33, "Pa 5f": 12, "N 2p": 4, "the rest": 4}}, "structure": {"cell": {"a": 14.812, "b": 3.538, "c": 6.947, "beta": 104.7}, "sites": [["Ca", "2a", 0, 0, 0], ["Ca", "4i", 0.34, 0, 0.6661], ["Mg", "2c", 0, 0, 0.5], ["Pa", "4i", 0.3401, 0, 0.1839], ["N", "4i", 0.1627, 0, 0.6013], ["N", "4i", 0.1762, 0, 0.0586], ["N", "4i", 0.49, 0, 0.2511]], "relaxed_in": "r²SCAN", "starting_structure": "a calculated one from the Alexandria database"}, "ground_state": {"method": "r²SCAN", "program": "our DFT code", "energy_above_hull_meV_per_atom": 46, "magnetic_order": "none"}, "run_times": {"this_property": ["Our DFT code, r²SCAN single point with density of states, 2 runs (12 atoms, 196 k-points, 2,304-point k-mesh for the density of states): 85 to 87 s each on 16 vCPUs (Intel Xeon).", "Of these, the runs added for the analysis of the shells (methods run: r²SCAN) used 23 vCPU-minutes.", "Of these, the runs added for the analysis of the band edges (methods run: r²SCAN) used 23 vCPU-minutes.", "A calculation may also rest on runs that weren't added for it."]}}